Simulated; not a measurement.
{"subject": "Diffusion of one Re adatom on monolayer h-BN", "series": ["Adatoms on monolayer h-BN, in which the adatom changes", "Re adatoms on free-standing monolayers, in which the monolayer changes"], "substrate": "The cell has B₂₅N₂₅ and one adatom, in 12.50 × 12.50 Å at 60°, and is 15.5 Å high. The sheet is free-standing, with no atom held, and its unstrained r²SCAN+rVV10 lattice constant is 2.499 Å. The clean slab was relaxed in each semilocal method, also from one random shake, which found nothing lower by over 0.02 eV.", "method": {"r²SCAN+rVV10": "Plane-wave PAW in the DFT code, with a cutoff of 510 eV (the middle of a smooth one), 2 × 2 k-points centred on Γ, Gaussian smearing of 0.01 eV extrapolated to zero, and a dipole correction. Spin is collinear, with a free moment. Each site and saddle is converged to 0.03 eV/Å on DFT's own forces, and each saddle's DFT curvature along its path is negative or nearly zero, unless a doubt says otherwise. Forces had an SCF tolerance of 1e-6 eV an atom, which is looser than the default. Each energy had the default, and the program's search for lower electronic states.", "rev-vdW-DF2": "Converged in the same way at its own lattice constant (+0.4%), with a cutoff of 510 eV. r²SCAN+rVV10's points didn't give its barriers, so it had a search of its own, from those paths.", "PBEsol": "Converged in the same way at its own lattice constant (+0.2%), with a cutoff of 510 eV. r²SCAN+rVV10's points didn't give its barriers, so it had a search of its own, from those paths.", "HSE06+D3(BJ)": "Single points on r²SCAN+rVV10's structures, at 510 eV, with the search for lower electronic states. D3 has its published weights, under which its coefficients can jump along a path, so the barriers are HSE06's without it. Only each route's highest saddle was repeated.", "search": "The learned potential PET-MAD-S v1.6.0 and then PET-OMat-S v1.0.0, corrected to this case's 130 r²SCAN+rVV10 points, proposed the structures. From 6 unlike places it found 6 sites and traced 5 paths between sites. Exchange with the surface's atoms isn't covered. Every energy here is DFT's, but which sites a saddle joins, and the stability of each point in other directions, rest on that corrected potential.", "left_out": "The energies have no zero-point or thermal part, and no spin–orbit coupling. The cell is neutral, and the surface has no defects but those named."}, "known_errors": ["Against 87 measured barriers on flat faces, mostly of metals, r²SCAN+rVV10's median error is 26% (0.08 eV), more often too high than too low, which misses our mark of 20%. Between cases that share an adatom or a substrate and differ by over 0.1 eV, it has the right order in 169 of 186 pairs, with a mean error of 47% of the mean difference. The measurements have errors too, and those of different laboratories sometimes differ severalfold. Only 9 of them aren't on metals (Ge(001), Si(001), TiO2(110), graphene), and there the median error is 31% (0.09 eV), or 26% in PBEsol.", "Against 26 measured adsorption energies of metal atoms, nearly all on metals, r²SCAN+rVV10's median error is 26% (0.53 eV; always guessing the measured median gives 15%), and it binds too strongly in 21. That misses our mark of 10%.", "A harder search from other starts, begun on another potential, was made for 10 random cases of this sort. It changed 1 of 8 barriers by over 0.03 eV (+0.03 eV), and 1 more had a value in only one of the searches. Rearranged structures are only met by chance, and it met one over 0.1 eV below the usual search's lowest in none of those cases. In one its lowest site was 0.4 eV (15%) higher.", "In 5 random cases on sheets, a wider cell changed barriers by a mean of 0.01 eV (2% of their mean size) and at most 0.02 eV, and adsorption energies by a mean of 0.03 eV (1% of their mean size) and at most 0.08 eV. In 1 case the larger cell gave no barrier."], "meanings": "An adsorption energy is from the clean slab and the free atom, and is negative where the atom binds. A barrier for hopping is the highest saddle on the lowest route that was found from the adatom's lowest site to a copy of it, less that site's energy. A structure counts as rearranged, and not as a site, if an atom of the slab has left its place, or if the adatom lies over 2 Å below where it would touch the slab from above (by covalent radii).", "doubts": ["Some of these results are doubtful; see the notes after them."], "energies_eV": {"barrier for hopping, in the easiest direction": {"r²SCAN+rVV10": 0.003, "rev-vdW-DF2": 0.002, "PBEsol": 0.002}, "adsorption energy": {"r²SCAN+rVV10": -0.219, "rev-vdW-DF2": -0.193, "PBEsol": -0.101, "HSE06+D3(BJ)": -0.344}}, "not_found": ["HSE06 has no barrier for hopping in the easiest direction, as it puts the saddle's structure 0.014 eV below the site's."], "agreement_between_methods": ["The barrier for hopping spans 0.001 eV among these 3 methods.", "The adsorption energy spans 0.243 eV among these 4 methods, or 113% of their mean size.", "They agree on the sign of each energy that more than one of them gives."], "rates_per_second": {"about": "At 25, 100, 250 and 400 °C, for crossing one copy of that saddle from the site that its barrier counts from, by transition-state theory with no tunnelling or recrossing. The prefactors haven't been checked against measurements, and an error of 0.1 eV in a barrier changes a rate 49-fold at 25 °C and 5.6-fold at 400 °C.", "hopping, in the easiest direction": {"prefactor": "6.2e12, 7.8e12, 1.1e13, 1.4e13 (assumed to be kT/h, so these rates may be tenfold off or more)", "note": "The barrier is under 3 kT from 25 °C in r²SCAN+rVV10, rev-vdW-DF2 and PBEsol. The motion is then no longer by separate hops, and the rate is only a scale.", "r²SCAN+rVV10": "5.5e12, 7.1e12, 1.0e13, 1.3e13", "rev-vdW-DF2": "5.7e12, 7.3e12, 1.0e13, 1.4e13", "PBEsol": "5.7e12, 7.3e12, 1.0e13, 1.4e13", "fastest_over_slowest": "1, 1, 1, 1"}}, "routes_in_r²SCAN+rVV10": {"barrier for hopping, in the easiest direction": "Routes of this height span the whole plane. On the corrected potential one of them has 4 moves, of 0.4, 0.9, 0.8 and 0.6 Å, and advances by (-1.2, 2.2) Å."}, "sites_and_saddles_in_r²SCAN+rVV10": {"lowest site": {"place": "0.2 Å from a bond's middle", "nearest_neighbours_A": "1 N at 3.24, 1 B at 3.34, 2 B at 3.63", "height_over_the_clean_slab's_outermost_atom_A": 3.17, "most_displaced_atom_of_the_slab": "N, by 0.03 Å", "adatom's_Bader_charge_e": 0.03, "adatom's_Hirshfeld_moment_muB": 4.93, "cell's_moment_muB": 5.0, "highest_filled_and_lowest_empty_level_at_the_sampled_k_points_from_the_vacuum_eV": {"r²SCAN+rVV10": [-4.7, -2.84], "HSE06+D3(BJ)": [-4.81, -2.19]}, "atoms_around_the_adatom_A": "Re 0.00 0.00 0.00; N 0.42 0.23 -3.20; B -0.83 -0.49 -3.20; B 0.42 1.68 -3.19; B 1.67 -0.49 -3.19; N -2.08 0.23 -3.19; N -0.83 -1.93 -3.19; N -0.83 2.40 -3.18; N 1.67 -1.93 -3.18; B -2.08 1.67 -3.17; B 0.42 -2.66 -3.17"}, "saddle of the hop": {"energy_over_the_lowest_site_eV": 0.003, "place": "0.7 Å from a hexagon's centre", "nearest_neighbours_A": "1 B at 3.34, 1 N at 3.47, 1 N at 3.50, 1 B at 3.73, 1 B at 3.75", "height_over_the_clean_slab's_outermost_atom_A": 3.22, "most_displaced_atom_of_the_slab": "B, by 0.04 Å", "adatom's_Bader_charge_e": 0.03, "adatom's_Hirshfeld_moment_muB": 4.94, "cell's_moment_muB": 5.0, "highest_filled_and_lowest_empty_level_at_the_sampled_k_points_from_the_vacuum_eV": {"r²SCAN+rVV10": [-4.73, -2.85], "HSE06+D3(BJ)": [-4.83, -2.2]}, "adatom's_rough_share_of_the_motion_along_the_path": 0.98, "atoms_around_the_adatom_A": "Re 0.00 0.00 0.00; B -0.68 0.35 -3.25; N 0.57 1.07 -3.25; N -0.68 -1.09 -3.25; B 1.82 0.35 -3.24; B 0.57 -1.82 -3.24; N 1.82 -1.09 -3.23; N -1.93 1.07 -3.24; B 0.57 2.52 -3.23; B -1.93 -1.82 -3.23"}}, "in_the_other_searches": {"rev-vdW-DF2": {"lowest site": {"place": "a hexagon's centre", "nearest_neighbours_A": "1 B at 3.65, 1 N at 3.65, 1 B at 3.67, 1 N at 3.68, 1 B at 3.69, 1 N at 3.70", "size_of_the_adatom's_moment_muB": 4.95}, "saddle of the easiest hop": {"place": "0.6 Å from a bond's middle", "nearest_neighbours_A": "1 N at 3.50, 1 B at 3.60, 1 B at 3.69, 1 N at 3.89, 1 N at 3.97, 1 B at 4.02, 1 B at 4.07", "size_of_the_adatom's_moment_muB": 4.95}}, "PBEsol": {"lowest site": {"place": "0.3 Å from a hexagon's centre", "nearest_neighbours_A": "1 B at 3.41, 2 N at 3.47, 2 B at 3.58, 1 N at 3.64", "size_of_the_adatom's_moment_muB": 4.92}, "saddle of the easiest hop": {"place": "0.3 Å from a bond's middle", "nearest_neighbours_A": "1 N at 3.23, 1 B at 3.24, 1 B at 3.56, 1 N at 3.61, 1 B at 3.77", "size_of_the_adatom's_moment_muB": 4.91}}}, "clean_surface": {"band_edges_on_a_Γ_centred_3x3_mesh_from_the_vacuum_eV": {"r²SCAN+rVV10": [-6.04, -0.84], "HSE06+D3(BJ)": [-6.57, -0.9]}, "the_same_at_the_k_points_of_the_adatom's_runs,_which_can_miss_the_edges": {"r²SCAN+rVV10": [-6.23, -0.84], "HSE06+D3(BJ)": [-6.77, -0.9]}}, "free_atom": {"moment_muB": {"r²SCAN+rVV10": 5.0, "rev-vdW-DF2": 5.0, "PBEsol": 5.0, "HSE06+D3(BJ)": 5.0}}, "notes_on_the_results": {"doubts": ["A barrier this small isn't resolved, and says only that the surface is flat to within about 0.01 eV.", "The search in rev-vdW-DF2 ended with a site or path that DFT hadn't converged and that might change a barrier."]}, "run_times": ["r²SCAN+rVV10 scan of a sheet's lattice constant in the DFT code (2 atoms): 7 s on 8 vCPUs (AMD EPYC).", "r²SCAN+rVV10 relaxation of a clean slab (50 atoms): 38 s on 16 vCPUs (AMD EPYC).", "search for sites and paths on the learned potential PET-MAD-S v1.6.0 (51 atoms): 96 s on 8 vCPUs (Intel Xeon).", "r²SCAN+rVV10 single points that steer the search in the DFT code, 8 runs (51 atoms): 12 to 19 s each on one H100.", "search for sites and paths on the learned potential PET-OMat-S v1.0.0, corrected to the DFT points so far, 21 runs (51 atoms): 96 to 406 s each on 8 vCPUs (AMD EPYC, Intel Xeon).", "r²SCAN+rVV10 points that settle a minimum, and its search for lower states, in the DFT code, 7 runs (51 atoms): 37 to 71 s each on one H100.", "r²SCAN+rVV10 points that settle a saddle, and its search for lower states, in the DFT code, 7 runs (51 atoms): 39 to 105 s each on one H100.", "r²SCAN+rVV10 single point of a clean slab, with the search for lower states, in the DFT code (50 atoms): 35 s on 16 vCPUs (AMD EPYC).", "r²SCAN+rVV10 states of a free atom in the DFT code (1 atoms): 32 s on 8 vCPUs (AMD EPYC).", "r²SCAN+rVV10 single point of a clean slab, for its band edges, in the DFT code (50 atoms): 6 s on one H200.", "r²SCAN+rVV10 single points for the adatom's vibrations in the DFT code, 2 runs (51 atoms): 16 to 19 s each on one H100.", "rev-vdW-DF2 scan of a sheet's lattice constant in the DFT code (2 atoms): 8 s on 8 vCPUs (AMD EPYC).", "rev-vdW-DF2 relaxation of a clean slab, 2 runs (50 atoms): 7 to 60 s each on 16 vCPUs (AMD EPYC).", "rev-vdW-DF2 single point of a clean slab, with the search for lower states, in the DFT code (50 atoms): 23 s on 16 vCPUs (AMD EPYC).", "rev-vdW-DF2 states of a free atom in the DFT code (1 atoms): 25 s on 8 vCPUs (AMD EPYC).", "rev-vdW-DF2 points that settle a saddle, and its search for lower states, in the DFT code, 12 runs (51 atoms): 33 to 169 s each on one H100.", "rev-vdW-DF2 points that settle a minimum, and its search for lower states, in the DFT code, 9 runs (51 atoms): 27 to 84 s each on one H100.", "rev-vdW-DF2 single points that steer the search in the DFT code, 2 runs (51 atoms): 10 to 15 s each on one H100.", "PBEsol scan of a sheet's lattice constant in the DFT code (2 atoms): 7 s on 8 vCPUs (AMD EPYC).", "PBEsol relaxation of a clean slab, 2 runs (50 atoms): 7 to 28 s each on 16 vCPUs (AMD EPYC).", "PBEsol single point of a clean slab, with the search for lower states, in the DFT code (50 atoms): 20 s on 16 vCPUs (AMD EPYC).", "PBEsol states of a free atom in the DFT code (1 atoms): 14 s on 8 vCPUs (AMD EPYC).", "PBEsol points that settle a saddle, and its search for lower states, in the DFT code, 4 runs (51 atoms): 34 to 64 s each on one H100.", "PBEsol points that settle a minimum, and its search for lower states, in the DFT code, 5 runs (51 atoms): 19 to 43 s each on one H100.", "PBEsol single points that steer the search in the DFT code, 2 runs (51 atoms): 12 s each on one H100.", "HSE06+D3(BJ) single point of a clean slab, with the search for lower states, in the DFT code (50 atoms): 27 s on one H200.", "HSE06+D3(BJ) states of a free atom in the DFT code (1 atoms): 29 s on 8 vCPUs (AMD EPYC).", "HSE06+D3(BJ) single point of a clean slab, for its band edges, in the DFT code (50 atoms): 14 s on one H200.", "HSE06+D3(BJ) single points, with the search for lower states, in the DFT code (51 atoms): 35 s on one H100."]}